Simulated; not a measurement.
{"formula": "PuZn2", "space_group": "Fd-3m", "property": "optical response and colour of a metal", "method": {"name": "r²SCAN", "program": "dft", "known_error": "In our tests on 21 metals, its reflectance near 633 nm missed the measured one by 4 percentage points in the median, but by 19 to 28 in copper, TiN and AuAl₂, and in an earlier test by 38 in VN."}, "notes": ["The spectrum is that of independent particles, without local fields or spin–orbit coupling. The free electrons' damping isn't calculated, but taken as 0.1 eV. The transitions between bands are smeared by 0.1 eV, and their lifetimes, which would smooth peaks and dips, are left out.", "A reflectance is a flat surface's at normal incidence, and the colour is that of its mirror reflection in daylight. They and ε are means over polarisations. The film is free-standing and has that mean ε, and the sunlight is AM1.5G. The sphere is far smaller than the wavelength, and a value for a range is a mean over photon energy.", "The lowest plasmon is taken as the first energy at which ε₁ rises through zero with an ε₂ under 2, or under 5 if that zero is sharp. The strongest peak of energy loss can lie far higher. Over 8 eV ε₁ often grazes zero, so the plasmon can be many eV wide, and another zero could have counted. Its energy hasn't been tested against measurement.", "The remaining notes are on the crystal's structure and ground state.", "A real form can lie above another if it is made at high pressure or temperature. DFT can also misrank two forms, as r²SCAN puts rutile above anatase, and hcp Co above bcc.", "A partly filled 5f shell has several states in r²SCAN, and a calculation can end in one that is up to 0.1 eV per atom above the lowest, with another gap and another ranking of the magnetic orders. In our tests, r²SCAN's volumes for metals with moments on plutonium ran from 6% too small to 10% too large.", "The ground state's moments on plutonium are the spins alone, without the orbital moments that spin–orbit coupling brings. The real moments on plutonium, and their order, may be quite different, and in many such metals they vanish.", "DFT can miss strong correlation in the 5f bands of plutonium, so the real states at the Fermi level may be quite different.", "r²SCAN can give a metal moments that are too large, or that the real one lacks, and can choose the wrong order."], "caution": "Some of these results are doubtful; see the notes after them.", "values": {"unscreened_plasma_energy_of_free_electrons_eV": 2.49, "polarisation_of_plasmon_and_onset": "in the direction in which the crystal conducts best", "lowest_plasmon_eV": 12.75, "interband_onset_eV": null, "reflectance_percent": {"450 nm": 55, "550 nm": 63, "633 nm": 68, "650 nm": 69}, "permittivity_at_633_nm": {"ε1": -13, "ε2": 22}, "interband_ε2": {"0.5 eV": 76, "0.75 eV": 56, "1 eV": 61, "1.25 eV": 59, "1.5 eV": 43, "2 eV": 21, "3 eV": 13, "5 eV": 5.5}, "plasmonic_quality_−ε1/ε2_at_633_nm": 0.59, "colour_CIELAB": {"L*": 84, "a*": 2, "b*": 7, "C*": 7}, "sunlight_absorbed_by_an_opaque_piece_percent": 34, "daylight_through_a_10_nm_film_percent": 23, "width_of_hyperbolic_range_eV": null, "absorption_of_a_small_sphere_in_water_um2_per_um3": {"400 to 700 nm": 16, "700 to 1350 nm": 3.0}, "mean_interband_ε2_from_800_to_2500_nm": 58}, "structure": {"origin_choice": 2, "cell": {"a": 7.669}, "sites": [["Pu", "8a", 0.125, 0.125, 0.125], ["Zn", "16d", 0.5, 0.5, 0.5]], "relaxed_in": "r²SCAN", "starting_structure": "a measured one from the Crystallography Open Database"}, "ground_state": {"method": "r²SCAN", "program": "dft", "energy_above_hull_meV_per_atom": 41, "magnetic_order": "antiferromagnetic"}, "notes_on_the_results": {"notes": ["The free electrons' plasma energy is 2.49 eV (2.7 at 45° from c, 2.7 at 35° from a and 2.0 at 55° from b). The plasmon is given for light polarised in the direction in which the crystal conducts best. That polarisation's ε₁ first rises through zero at 0.40 eV, but with an ε₂ of 93 that is too damped to count as a plasmon. The lowest zero that is sharp, or has little loss, is the plasmon at 12.75 eV.", "Up to 8 eV, the mean ε₂ of the transitions between bands has a local peak of 7.3 at 5.8 eV. For light polarised in the direction in which the crystal conducts best, the ε₂ of the transitions between bands is already over 1 at 0.3 eV, the lowest energy that is looked at, so no onset is given. A clear window, in which it stays under 1 just above the plasmon, is looked for only where the plasmon lies under 5 eV.", "At 633 nm, depending on the polarisation, the reflectance runs from 68 to 70%, a contrast of 2 points.", "The absorption of a small sphere of it in water has no strong, clear peak between 0.5 and 5 eV, but rises to 74 μm² per μm³ by 5 eV. The sphere's plasmon needs ε₁ near −3.5 and a small ε₂.", "From 5.15 eV to 5.66 eV, ε₁ is negative for one polarisation and positive for another, and that is the widest of several such stretches. But to count as hyperbolic it has to be larger in size than ε₂ in both, and no such range is 0.05 eV wide. Within that stretch it comes nearest at 5.52 eV, where ε is −0.35 + 6.0i at 55° from b and 0.26 + 6.6i at 45° from c.", "These are the figures of the magnetic order that is given, and can change much with that order. The plasma energy and colour can be far off if the moments are false. Correlation, which makes the electrons of a narrow f band heavier, is left out, so the real plasma energies are probably lower. Its magnetic order, with its orbitals, has less symmetry than the structure, and so adds to any difference between polarisations. Domains, or warmth, would average that part out. r²SCAN misplaces the f levels of Pu, so the transitions from or to them are unreliable.", "The order of its spins splits polarisations that the structure makes alike, so its contrast between polarisations and any hyperbolic range may owe something to that order, and aren't given as values.", "The remaining notes are on the crystal's structure and ground state.", "The crystal lies 41 meV per atom above another structure of this formula, one built by analogy with a form of SmZn₂, in space group P6/mmm.", "In its magnetic order, a distortion strains the crystal by up to 1.2% and shifts atoms by up to 0.04 Å, which is averaged out in the structure that is given.", "Spin–orbit coupling takes the ground state's density of states at the Fermi level from 0.71 to 0.93 per eV per atom. So large a change may come from a sharp peak, and is then unreliable."]}, "run_times": {"this_property": ["r²SCAN single point with independent-particle optics (12 atoms, 500 k-points, 114 empty bands, spin-polarised): 65 min on 16 vCPUs (AMD EPYC)."]}}